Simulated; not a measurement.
{"property": "adsorption energy", "adsorbate": "CF4", "adsorbate_name": "carbon tetrafluoride", "adsorbate_formula": "CF4", "surface": "bare Ru(0001)", "series": ["Adsorption of the fluoromethanes on bare Ru(0001), changing the number of F", "Adsorption of the fluorocarbons on bare Ru(0001), changing the carbon frame", "Adsorption of CFx on bare Ru(0001), changing the number of F", "Adsorption of compounds of C on bare Ru(0001), changing the ligands", "Adsorption of the compounds MF4 on bare Ru(0001), changing the central atom M", "Adsorption of CF4 on the close-packed faces of bare metals, changing the metal", "Adsorption of CF4 on the metals, nitrides and oxides that meet in selective deposition, changing the surface", "Adsorption of CF4 on Ru(0001), changing how the surface is ended"], "definition": "The energy of the slab with one adsorbate, less those of the relaxed clean slab and the free adsorbate, so that a negative one means binding. It has no zero-point, thermal or spin–orbit term.", "method": "Plane-wave PAW DFT, with a dipole correction and Gaussian smearing of 0.2 eV, extrapolated to none. r²SCAN+rVV10 relaxed the slabs at a cutoff of 570 eV with a shifted 2×2 mesh, and their energies are single points with a shifted 3×3 mesh. rev-vdW-DF2 and vdW-DF2 each relaxed the lowest structure and its references again, with no search of its own (so a looser form may be lower in it) and with the slab scaled to its own lattice, at 510 eV (570 for vdW-DF2). The free adsorbate is in a box, at Γ with 0.01 eV of smearing. The DFT code's cutoffs are the middle of a smooth edge, and its single points have its search for lower electronic states. The slab's runs have no spin.", "slab": "The slab was cut from the bulk crystal, with 4 atomic layers. The lowest 2 are held at the bulk's places. Its cell has 64 Ru, and one adsorbate on one side, which is 0.99 per nm².", "search": "The learned potential PET-MAD with D3 and another learned potential proposed poses from 208 starts and 48 further moves. DFT took a few steps in 10 trials, and went on to relax 4. The search was for the whole molecule, and didn't look for its reactions, whose products may lie much lower. Starts were put in contact, so a barrier may lie between the gas and a structure here.", "known_errors": "Against 16 measured energies of NH₃ and small organic molecules on Cu, Ag, Au and Pt, r²SCAN+rVV10 failed our check. It missed them by 0.22 eV on average (31% of their mean), always binding too strongly, and changes between like cases by 0.22 eV (42%). The other methods' errors in the energies were 11% in rev-vdW-DF2, 34% in vdW-DF2 and 55% in RPBE (4 cases). None of those adsorbates had F. Against the RPA on its own structures, on Cu, Ru, Mo and TiN, r²SCAN+rVV10 bound molecules more strongly by 0.42 eV on average (44%, in 38 cases), and atoms and radicals by 0.45 eV (12%, in 17). rev-vdW-DF2 did so by 21% and 13%. In 70 random cases, two searches that were at least as thorough as this one differed by over 0.05 eV in five (by up to 1.2 eV, or about 50%), and in a sixth only one of them found a minimum with the molecule whole. So a lower structure is missed in a few per cent or more. In 25 cases, 1.3 to 2 times the area moved the energy by 0.02 eV on average (1%), and 0.19 at most. On ten metallic faces two more held layers moved CO's and O's energies by 0.06 eV on average (2%), and by 0.13 at most.", "adsorption_energy_eV": {"r²SCAN+rVV10": -0.24, "rev-vdW-DF2": -0.15, "vdW-DF2": -0.17}, "agreement": "The 3 functionals agree on the sign. They span 0.09 eV, or 38% of r²SCAN+rVV10's value.", "in_r²SCAN+rVV10": {"geometry": {"about": "A bond here is a distance within 0.4 Å of the sum of two covalent radii, or 0.3 Å with H.", "binding": "No atom of it is within bonding distance of the surface, and it has no ordinary hydrogen bond.", "pair_that_comes_nearest_to_a_bond_ang": {"adsorbate F to surface Ru": 3.25}, "height_of_its_lowest_F_over_the_outermost_Ru_ang": 3.24, "its_most_changed_bonds_free_and_adsorbed_ang": {"C–F": [[1.324, 1.321], [1.324, 1.326], [1.324, 1.326], [1.324, 1.326]]}, "largest_move_in_the_slab_but_for_H_ang": {"Ru": 0.01}, "shortest_distance_to_its_periodic_images_ang": 8.62}, "parts_of_the_energy_eV": {"straining_the_slab": 0.0, "straining_the_adsorbate": 0.0, "joining_the_two_in_those_shapes": -0.24}, "rVV10's_term_within_the_whole_eV": -0.2, "bader_charges_e": {"net_on_the_adsorbate's_atoms": -0.05}, "dipole_of_the_free_adsorbate_debye": 0.0, "work_function_clean_and_covered_eV": [5.15, 4.97], "d_band_centre_of_the_clean_site_from_the_fermi_level_eV": {"Ru": -1.59}, "vibrations": {"about": "Harmonic and unscaled. The slab is fixed. Modes against the surface are rough, and those under 100 cm⁻¹ aren't listed.", "free_per_cm": [1242, 1238, 1238, 901, 623, 623, 623, 429, 429], "adsorbed_per_cm": [1244, 1211, 1209, 897, 620, 620, 619, 428, 428], "change_of_zero_point_energy_on_adsorption_eV": 0.01}, "structure": {"about": "In Å, from the slab's nearest atom, with z along the outward normal.", "cell_ang": [[10.788, 0.0, 0.0], [-5.394, 9.343, 0.0], [0.0, 0.0, 23.0]], "adsorbate": ["C -1.34 0.76 3.70", "F -1.33 0.75 5.02", "F -0.26 0.14 3.24", "F -2.43 0.14 3.26", "F -1.34 2.02 3.26"], "nearest_atoms_of_the_slab": ["Ru 0.00 0.00 0.00", "Ru -2.71 0.00 0.00", "Ru -1.35 2.34 0.00", "Ru -1.35 -2.34 0.00", "Ru 1.35 2.34 0.00", "Ru -4.05 2.34 0.00", "Ru 1.34 -2.33 0.00", "Ru 2.69 0.00 0.00", "Ru -4.05 -2.33 0.00", "Ru -5.40 0.00 0.00"]}}, "as_the_other_functionals_relaxed_it": {"rev-vdW-DF2": {"lattice_longer_by_percent": 0.5, "distance_from_its_F_to_Ru_ang": 3.57}, "vdW-DF2": {"lattice_longer_by_percent": 3.6, "distance_from_its_F_to_Ru_ang": 3.59}}, "orbital_levels_from_the_vacuum_eV": {"about": "An empty level within 1.2 eV of the vacuum is left out.", "r²SCAN+rVV10": {"free_adsorbate": {"highest_filled": -10.92}}}, "runs_below": "They are those on the slab with its adsorbate, and any that ran out of memory. The references' had like inputs, and are left out with their warnings. The first steps were stopped after six on purpose, which the DFT code can call a failure.", "run_times": ["relaxations with a learned potential, and not DFT (69 atoms): 14 s on one shared H100.", "search for poses with the learned potential PET-MAD-S 1.6.0 and D3 (69 atoms): 1,098 s on 16 vCPUs (AMD EPYC).", "r²SCAN+rVV10 first steps from several poses in the DFT code, 3 runs (69 atoms): 378 to 1,175 s each on 8 vCPUs (AMD EPYC, Intel Xeon).", "r²SCAN+rVV10 relaxation, 3 runs (69 atoms): 219 to 446 s each on 8 vCPUs (AMD EPYC, Intel Xeon).", "r²SCAN+rVV10 forces at displaced structures, for vibrations, in the DFT code (69 atoms): 1,604 s on 8 vCPUs (AMD EPYC).", "r²SCAN+rVV10 single point (69 atoms): 340 s on 8 vCPUs (AMD EPYC).", "rev-vdW-DF2 relaxation (69 atoms): 184 s on 8 vCPUs (AMD EPYC).", "rev-vdW-DF2 single point (69 atoms): 84 s on 8 vCPUs (AMD EPYC).", "vdW-DF2 relaxation (69 atoms): 333 s on 8 vCPUs (AMD EPYC).", "vdW-DF2 single point (69 atoms): 120 s on 8 vCPUs (AMD EPYC)."]}